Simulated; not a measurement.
{"formula": "FeP4", "space_group": "P2_1/c", "property": "an insulator's band gap by Slater's half-occupation idea, a semilocal stand-in for GW", "method": {"name": "the DFT-1/2 method, starting from the crystal as relaxed in r²SCAN", "program": "VASP 6.6.1; Quantum ESPRESSO 7.5 for the free atoms' tabulated potentials", "run_in": "PBEsol-1/2", "in_general": "Ferreira, Marques and Teles's method (2008) adds to PBEsol the change in an atom's potential on losing half an electron, cut off to give the widest gap. It is self-consistent, without spin–orbit coupling. Against Tran and Blaha's measured gaps (2017), ours average 0.3 eV too wide for 32 semiconductors (at worst 1.0), and too narrow for five wide-gap oxides (0.5), seven wide-gap halides (1.0), and copper(I) oxide and halides (0.9). Quantum ESPRESSO's atomic code gives that change in the potential, and VASP the levels. Our own scripts trim the change, add it to the PAW data, choose the shells and radii, and find the band edges.", "caveats": ["Its base functional and its rule for d shells were kept here partly because the alternatives overshot measured gaps further, and this crystal may have been among those compared."]}, "caution": "Some of these results are doubtful; see the notes after them.", "values": {"band_gap_in_PBEsol-1/2_in_eV": 1.13, "excess_of_the_least_direct_gap_over_the_band_gap_in_PBEsol-1/2_in_eV": 0.04}, "structure": {"cell": {"a": 4.615, "b": 13.641, "c": 6.997, "beta": 101.57}, "sites": [["Fe", "2a", 0, 0, 0], ["Fe", "4e", 0.1426, 0.1695, 0.3812], ["P", "4e", 0.0725, 0.7249, 0.8644], ["P", "4e", 0.1961, 0.5535, 0.2506], ["P", "4e", 0.2636, 0.6129, 0.6953], ["P", "4e", 0.3455, 0.1072, 0.1465], ["P", "4e", 0.3686, 0.056, 0.5706], ["P", "4e", 0.4927, 0.2195, 0.9686]], "relaxed_in": "r²SCAN", "starting_structure": "a calculated one from the Materials Project"}, "notes_on_the_results": {"notes": ["Band gap in PBEsol-1/2, by VASP, on the structure that r²SCAN gave: 1.13 eV, indirect, from a point near k = (0.17, 0, −0.42) to the zone-boundary point k = (0.5, 0, 0). The least direct gap is 1.17 eV, at a point near k = (0.22, 0, −0.36). Here k is in the reciprocal axes of the conventional cell.", "In plain PBEsol, the valence top's projection on the atoms' orbitals is 66% Fe d and 25% P p. P 3p held at least a quarter of the top at a later stage, once another shell had been corrected. Half an electron was taken from Fe 3d. A quarter of an electron was taken from P 3p, since its atoms are bonded to corrected atoms and share the hole with them.", "The radii were scanned on a coarser k-mesh, where plain PBEsol gives a gap of 0.83 eV. Each shell was scanned with the other kept shells corrected. With Fe 3d's potential cut off at 1.91, 2.23 and 2.61 Å, the gap is 1.07, 1.14 and 1.07 eV, against 0.84 without it, so 2.23 Å was taken. With P 3p's potential cut off at 1.57, 1.84 and 2.15 Å, the gap is 1.15, 1.15 and 1.14 eV, against 1.09 without it, so 1.75 Å was taken, at the peak of a curve through those.", "With the correction, the projection is 63% Fe d and 27% P p at the valence top, and 68% Fe d and 26% P s at the conduction bottom. Both edges have much Fe d in them. The correction lowers all of a shell's orbitals alike, so the method is unreliable for such a gap.", "Band gap in r²SCAN itself, by our DFT code in the ground state: 1.23 eV, indirect, from a point near k = (0.18, 0, −0.43) to a point near k = (0.22, 0, −0.28)."], "on_the_method": {"caveats": ["With the correction, the projection is 63% Fe d and 27% P p at the valence top, and 68% Fe d and 26% P s at the conduction bottom. Both edges have much Fe d in them. The correction lowers all of a shell's orbitals alike, so the method is unreliable for such a gap."]}}, "run_times": {"this_calculation": ["VASP, PBEsol-1/2 ground state and band-edge search, with the coarser runs that choose the correction (30 atoms, 20 k-points): 69 min on 16 vCPUs (AMD EPYC)."]}}